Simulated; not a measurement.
{"formula": "BaLa2NiO5", "space_group": "Immm", "property": "electric field gradients and quadrupole couplings", "method": {"name": "r²SCAN+U (U = 2.4 eV on Ni)", "program": "our DFT code", "known_error": "In our tests on 74 crystals, none a known magnet or with a U, 83 quadrupole couplings lay typically 10% from the measured ones, but small ones can be far off, and in four salts with nearly degenerate d orbitals Fe's Mössbauer splittings were mostly 1.6 to 3 times too large."}, "notes": ["The gradients are for atoms at rest. Vzz is the tensor's principal value of largest size. A coupling is the size of eQVzz/h, for the isotope's tabulated quadrupole moment Q (Stone, IAEA, INDC(NDS)-0833, 2021). A site's number counts its element's sites in the structure's order.", "The gradient at Ni is less sure than the known error says. In our repeats of gradients over 0.3 × 10²¹ V/m² that passed our other checks, our DFT code's and VASP's sizes differed by over a quarter at 17 of 48 sites of Ni and 12 of 44 of Ir, against 4% of all others.", "The gradients are those of the magnetic state, whose order, uneven filling of the orbitals or slight distortion can give a site a gradient or an asymmetry that the structure's symmetry forbids. Where it makes a site's atoms differ, the largest is given. An NQR line leaves out the hyperfine field of that order, which would split it.", "The remaining notes are on the crystal's structure and ground state.", "In our tests on oxides of divalent Mn or Ni, the gap in r²SCAN with a U was mostly too narrow, by up to 1.8 eV.", "r²SCAN+U can choose the wrong magnetic order, or give one to a crystal that really has none."], "structure": {"cell": {"a": 3.888, "b": 6.038, "c": 11.851}, "sites": [["Ba", "2a", 0, 0, 0], ["La", "4j", 0.5, 0, 0.2979], ["Ni", "2c", 0.5, 0.5, 0], ["O", "2d", 0.5, 0, 0.5], ["O", "8l", 0, 0.2422, 0.3584]], "relaxed_in": "r²SCAN+U (U = 2.4 eV on Ni)", "starting_structure": "a calculated one from the Open Quantum Materials Database"}, "values": {"sites": {"Ba": {"Vzz_1e21_V_per_m2": 10.3, "asymmetry": 0.62, "isotope": "137Ba", "quadrupole_coupling_size_MHz": 58.9, "highest_NQR_line_MHz": 31.3}, "La": {"Vzz_1e21_V_per_m2": -12.3, "asymmetry": 0.39, "Vzz_axis": "along c (towards a neighbouring O)", "isotope": "139La", "quadrupole_coupling_size_MHz": 61.2, "highest_NQR_line_MHz": 12.9}, "Ni": {"Vzz_1e21_V_per_m2": -10.4, "asymmetry": 0.07, "isotope": "61Ni", "quadrupole_coupling_size_MHz": 40.6, "highest_NQR_line_MHz": 20.3}, "O1": {"Vzz_1e21_V_per_m2": 6.51, "asymmetry": 0.31, "isotope": "17O", "quadrupole_coupling_size_MHz": 4.03, "highest_NQR_line_MHz": 1.19}, "O2": {"Vzz_1e21_V_per_m2": 1.32, "asymmetry": 0.61, "isotope": "17O", "quadrupole_coupling_size_MHz": 0.814, "highest_NQR_line_MHz": 0.23}}}, "ground_state": {"method": "r²SCAN+U", "program": "our DFT code", "energy_above_hull_meV_per_atom": 0, "magnetic_order": "antiferromagnetic"}, "run_times": {"this_property": ["Our DFT code, r²SCAN+U single point with electric field gradients (18 atoms, 160 k-points, spin-polarised): 25 s on 16 vCPUs (AMD EPYC)."]}}